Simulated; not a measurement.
{"formula": "KSmSe2", "space_group": "R-3m", "property": "dielectric response", "method": {"name": "r²SCAN perturbation theory for the field, and r²SCAN+rVV10 finite displacements for the vibrations, at 0 K", "program": "our DFT code", "known_error": "In our tests against measurements, in r²SCAN, electronic permittivities of main-group and closed-shell compounds were typically 4% too high (65 crystals), and static ones under 20 were 4% off (85, mostly measured at room temperature), but no tested crystal had 4f in the core without being an oxide."}, "notes": ["The indices and the reflectance, at normal incidence, hold well below the gap and above the vibrations, and the polarisability is by Clausius and Mossotti's relation. A single permittivity is a mean over directions, and the single index and the reflectance follow from the mean electronic permittivity. The principal indices are listed lowest first, and the birefringence is their spread.", "Tensors have x along a and y in the plane of a and b, and a Born tensor is that of the atom at its site's listed position, with a row for each direction of the field.", "The listed frequencies are harmonic, at Γ and transverse, with each degenerate set given once. Stability away from Γ wasn't calculated.", "The remaining notes are on the crystal's structure and ground state.", "Sm is calculated as trivalent, with its 4f electrons held in the core, so their moment and levels are left out. Its PAW file is pslibrary's, regenerated with an added f projector that was set by agreement with VASP.", "Sm's empty 4f level may really lie below the conduction band, and narrow the gap.", "The gap in r²SCAN+rVV10 is usually too narrow, unless a real 4f level lies inside it."], "values": {"static_permittivity": 12.0, "electronic_permittivity": 5.11, "ionic_permittivity": 6.91, "refractive_index": 2.26, "principal_refractive_indices": [2.039, 2.364, 2.364], "birefringence": 0.325, "reflectance_below_the_gap": 0.149, "electronic_polarisability_Å3_per_formula_unit": 16.4, "static_permittivity_tensor": [[14.4, 0, 0], [0, 14.4, 0], [0, 0, 7.24]], "electronic_permittivity_tensor": [[5.59, 0, 0], [0, 5.59, 0], [0, 0, 4.16]], "born_charges_e": [{"site": "K", "mean": 1.23, "tensor": [[0.99, 0, 0], [0, 0.99, 0], [0, 0, 1.7]]}, {"site": "Sm", "mean": 3.59, "tensor": [[4.45, 0, 0], [0, 4.45, 0], [0, 0, 1.87]]}, {"site": "Se", "mean": -2.41, "tensor": [[-2.72, 0, 0], [0, -2.72, 0], [0, 0, -1.79]]}], "infrared_active_frequencies_cm-1": [99, 131, 151, 178], "permittivity_that_each_adds": [0.8, 5.08, 0.88, 0.15], "other_optical_frequencies_cm-1": [130, 162], "highest_polar_longitudinal_frequency_cm-1": 208}, "structure": {"cell": {"a": 4.254, "c": 22.691}, "sites": [["K", "3a", 0, 0, 0], ["Sm", "3b", 0, 0, 0.5], ["Se", "6c", 0, 0, 0.2373]], "relaxed_in": "r²SCAN+rVV10", "starting_structure": "a calculated one from the Materials Project"}, "ground_state": {"method": "r²SCAN+rVV10", "program": "our DFT code", "energy_above_hull_meV_per_atom": 0, "magnetic_order_without_4f_moments": "none"}, "notes_on_the_results": {"notes": ["Of the 6.91 that the ions add to the mean permittivity, 5.08 comes from the vibration at 131 cm⁻¹ (kinetic energy 51% Se, 27% K and 22% Sm), 0.88 from that at 151 cm⁻¹ (77% K and 22% Se) and 0.80 from that at 99 cm⁻¹ (62% K and 35% Sm). The polar vibrations' mean frequency, weighted by what each adds and taken over inverse squares, is 128 cm⁻¹.", "The lowest optical vibration's kinetic energy is 62% K and 35% Sm, and the highest one's 57% Sm, 32% Se and 11% K.", "The structure's symmetry forbids piezoelectricity."]}, "run_times": {"this_property": ["Our DFT code, r²SCAN+rVV10 finite-difference Γ-point phonons with their ground state (4 atoms, 196 k-points): 72 s on 16 vCPUs (AMD EPYC).", "Our DFT code, r²SCAN DFPT permittivity and Born charges with their ground state (4 atoms, 196 k-points, 256-point k-mesh for the field's response in a reduced basis, 672-point k-mesh for the sum of the electric susceptibility): 3.0 min on 4 vCPUs (AMD EPYC).", "Together these used 31 vCPU-minutes."]}}